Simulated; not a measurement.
{"formula": "NaCaRuCl6", "space_group": "P-31c", "property": "orbital make-up of the electronic states", "method": {"name": "r²SCAN+rVV10, with Löwdin's projections of the states", "program": "our DFT code", "known_error": "In our tests on 61 crystals, our DFT code and VASP agreed within 0.05 eV on a centre and 1 point on a share nine times in ten, but another choice of orbitals often changes a share by 10 to 60% of itself, and typically moves a centre by 0.1 eV, or by 0.3 for an early metal's d and 0.7 for a metal's p."}, "notes": ["Our DFT code projects the states on free atoms' orbitals, made orthogonal by Löwdin's method, and our own script averages over energy, so counts and shares are approximate.", "A shell's centre is the mean energy of the middle 80% of its filled states, over all its element's atoms, and its marks are the means around their 10% and 90% points. Its count includes its share of the bonds, so a formally empty shell has one too.", "Energies are from the valence-band top, and states are counted down to −12 eV, or −17 for Cl 3p. A shell may have gaps between its marks, so its centre is a mean and needn't be a level. Weight in a distant band can pull a mark far out, and the centre too.", "The shares of the highest filled and the lowest empty state are means over any states that are degenerate with them. Those within 0.3 eV can differ, since a flatter band nearby can outweigh that state.", "The rest of the states lies in shells that aren't named, such as most elements' outer s, or in no orbital, as between the atoms. Most metals' empty p shells aren't projected on, so their neighbours' counts and shares take in part of that weight.", "The empty d shell of Ca is projected on for the shares, and not for the counts.", "The d shell of Ca is wide enough to take in part of the neighbours' states, so its weight in the filled states can be too high.", "The remaining notes are on the crystal's structure and ground state.", "Without a U, the gap in r²SCAN+rVV10 of a compound with moments on an open d shell can be several times too narrow.", "r²SCAN+rVV10 can choose the wrong magnetic order, or give one to a crystal that really has none."], "caution": "The crystal's structure or ground state is in some doubt; see the notes after the results.", "structure": {"cell": {"a": 6.584, "c": 11.617}, "sites": [["Na", "2b", 0, 0, 0], ["Ca", "2c", "1/3", "2/3", 0.25], ["Ru", "2d", "2/3", "1/3", 0.25], ["Cl", "12i", 0.039, 0.3727, 0.631]], "relaxed_in": "r²SCAN+rVV10", "starting_structure": "a calculated one from the Alexandria database"}, "values": {"filled_shells": {"Ru 4d": {"electrons_per_atom": 6.5, "centre_eV": -2.29, "lower_mark_eV": -4.8, "upper_mark_eV": -0.1}, "Cl 3p": {"electrons_per_atom": 5.5, "centre_eV": -3.21, "lower_mark_eV": -4.8, "upper_mark_eV": -1.8}}, "shares_within_0.3_eV_of_the_valence_band_top_percent": {"Ru 4d": 72, "Cl 3p": 26, "Ca 3d": 1, "the rest": 2}, "shares_within_0.3_eV_of_the_conduction_band_bottom_percent": {"Ru 4d": 78, "Cl 3p": 19, "Ca 3d": 1, "the rest": 2}, "shares_of_the_highest_filled_state_percent": {"Ru 4d": 70, "Cl 3p": 28, "Ca 3d": 1, "the rest": 1}, "shares_of_the_lowest_empty_state_percent": {"Ru 4d": 80, "Cl 3p": 18, "Ca 3d": 1, "the rest": 2}}, "ground_state": {"method": "r²SCAN+rVV10", "program": "our DFT code", "energy_above_hull_meV_per_atom": 35, "magnetic_order": "antiferromagnetic", "kind_of_order_is_decided_in_this_method": false}, "notes_on_the_results": {"notes": ["The remaining notes are on the crystal's structure and ground state.", "The magnetic order is undecided, since the lowest states are too close to rank with confidence.", "The gap depends on the order: in r²SCAN+rVV10 and on the same k-points, another state, with a net moment of 1.0 μB per formula unit, has a gap that is 0.17 eV narrower.", "The ground state leaves out spin–orbit coupling, which is strong on Ru, and can change or remove the moments, and with them the order and any gap."]}, "run_times": {"this_property": ["Our DFT code, r²SCAN+rVV10 single point with density of states, 2 runs (36 atoms, 45 k-points, 225-point k-mesh for the density of states, spin-polarised): 4.7 to 6.0 min each on 16 vCPUs (Intel Xeon).", "Of these, the runs added for the analysis of the shells (methods run: r²SCAN+rVV10) used 96 vCPU-minutes.", "Of these, the runs added for the analysis of the band edges (methods run: r²SCAN+rVV10) used 75 vCPU-minutes.", "A calculation may also rest on runs that weren't added for it."]}}